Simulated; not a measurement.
{"formula": "Ca3InN3", "space_group": "Cmcm", "property": "band gap", "method": {"name": "HSE06, without phonons or spin–orbit coupling, but for the values that name the coupling", "program": "dft"}, "values": {"band_gap_eV": 0.94, "gap_type": "direct", "valence_top_at": "Γ", "conduction_bottom_at": "Γ", "least_direct_gap_eV": 0.94, "band_gap_with_spin_orbit_eV": 0.94}, "structure": {"cell": {"a": 9.132, "b": 10.407, "c": 5.031}, "sites": [["Ca", "4c", 0, 0.1026, 0.25], ["Ca", "8g", 0.2464, 0.3791, 0.25], ["In", "4c", 0, 0.6707, 0.25], ["N", "4c", 0, 0.881, 0.25], ["N", "8g", 0.2227, 0.6233, 0.25]], "relaxed_in": "r²SCAN", "starting_structure": "a calculated one from the Open Quantum Materials Database"}, "ground_state": {"method": "r²SCAN", "program": "dft", "energy_above_hull_meV_per_atom": 57, "band_gap_eV": 0.42, "magnetic_order": "none"}, "notes_on_the_results": {"notes": ["Spin–orbit coupling doesn't change the gap in r²SCAN on this structure, and so is taken not to change HSE06's."], "on_the_method": {"known_error": "In our tests on 27 semiconductors to which it gave under 1 eV, HSE06 missed the measured gap by 0.2 eV on average."}}, "run_times": {"this_property": ["HSE06 single point (14 atoms, 64 k-points): 18 s on 16 vCPUs (AMD EPYC).", "r²SCAN+SOC single point with band energies (14 atoms, 64 k-points, with a search for the band edges over many further k-points): 19 s on 16 vCPUs (AMD EPYC).", "Together these used 9.9 vCPU-minutes.", "Of these, the runs added for a study of the band edges with spin–orbit coupling (methods run: r²SCAN+SOC) used 5.1 vCPU-minutes.", "A calculation may also rest on runs that weren't added for it."]}}